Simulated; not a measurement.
{"title": "A matched pair for the selective deposition of HfO₂: HfCp(OMe)₃, with no inhibitor, on Mo(110) and on SiO₂", "precursor": "HfCp(OMe)₃ [(cyclopentadienyl)trimethoxohafnium]", "series": ["Selective deposition: HfCp(OMe)₃ [(cyclopentadienyl)trimethoxohafnium], with no inhibitor, on two surfaces. The first is each member in turn, and the second is amorphous SiO₂ with 4.1 OH per nm²", "Selective deposition: each precursor, with no inhibitor, on two surfaces. The first is bare Mo(110), and the second is amorphous SiO₂ with 4.1 OH per nm²"], "method": "Plane-wave PAW DFT, on periodic slabs. Learned potentials quenched any glass and proposed the poses and paths, and r²SCAN+rVV10 refined the lowest, so it gives the structures, bond lengths and charges. The other functionals' energies are single points on those structures, with hybrids only where the slab has a gap. A lower pose or path may exist, and only a few sorts of first reaction were searched.", "known_errors": "Such calculations failed our test of whether they predict a measured selectivity. A kinetic rule, which we fixed beforehand, turned their energies into a call of growth on one surface, on the other, or with no selectivity. It was right for 22 of 50 published cases (44%), where always saying “no selectivity” is right for 25. Of the 25 selective cases it got 6 and had 3 backwards, and it called 9 of the other 25 selective. Where all the functionals agreed it was right for 19 of 38. On 24 further cases it got 11, as does that same guess. This tests the slabs, the energies and that rule together, and says nothing of any one energy's accuracy. The simpler comparisons of rates that are given here weren't tested themselves, and neither they nor the methods' agreement should be read as a forecast of whether or where a film grows. Each surface is one small, ideal patch, which is taken to stay as it is. A rate is that of the most reactive site that was found, however scarce, so a face with few such sites can seem as reactive as one with many. Steps, grain boundaries, dirt, later reactions, the precursor's decomposition in the gas and the growth of nuclei are left out, so a ratio of first steps' rates isn't a film's selectivity. This method's transition states missed our check against measurements: r²SCAN+rVV10 put 18 of 19, mostly of small molecules on silicon and metals, lower against the gas than experiments do, and was off by 0.38 eV on average (76% of their mean size, or 3.7 decades in a rate at 250 °C), and rev-vdW-DF2 by 0.30 eV (59%). A second check judged r²SCAN+rVV10's mean errors by pass marks that we fixed beforehand. Its measurements are mostly of small molecules, and its desorptions mostly of weakly bound ones, near 200 K. The 55 free-energy barriers to desorption from metals were 22% off, mostly too high, which passes, but is no better than guessing one value for all (rev-vdW-DF2 was 30% off, mostly too low, and misses). Without Au and Ag r²SCAN+rVV10's error is 32%, which would miss. The 31 on bare oxides and graphite were 18% off, which passes (rev-vdW-DF2 was 29% off, and misses). The 20 prefactors of desorption were 1.5 decades off, mostly too high, which only just passes, but is no better than guessing one value for all. The 16 free-energy barriers to a first reaction on metals were 26% off, mostly too low, which misses (rev-vdW-DF2 was 26% off, mostly too low, and misses). The 14 free-energy barriers to a layer's decomposition on metals were 51% off, mostly too high, which misses, and is no better than guessing one value for all (rev-vdW-DF2 was 50% off, and misses). The worst was four times too high, in a perfect layer that left its fragments no free site, and 3 more layers gave no value. The 10 chances that a precursor reacts at a collision were 4.2 decades off, too high in 8, which misses, and is no better than guessing one value for all (rev-vdW-DF2 was 4.0 decades off, too high in 8, and misses). About half of those references are our estimates from the dose that saturates a face, whereas the calculation is for its best site. The 12 chances that H₂ or CH₄ reacts at a collision with a metal were 1.6 decades off, too high in 12, which passes (rev-vdW-DF2 was 1.0 decades off, too high in 10, and passes). The 43 full layers' densities were 27% off, which misses. On metals the outcome was right for 42 of 43 molecules that react on heating, and 18 of 27 that leave whole, which misses. Another 5 of its slowest cases hadn't ended. No rate was checked for a precursor of Mo, Ru or Hf, on a native oxide, or for any precursor on a layer. The SiO₂ slab isn't in its lowest form. The values here count from the slab as it was prepared, unless they say otherwise.", "definitions": "Energies are electronic ones, in eV, with no zero-point term. A binding energy, a top and a reaction energy count from the surface and the molecule apart, and are negative where they lie lower. A reaction's top is its highest saddle, or what stands in for one, and its products may lie higher still. Its barrier is that top above the whole molecule's bound state, as it's given. No barrier was searched between that state and the gas or a path's start, so the desorption barrier is taken as the binding's size. A reaction's values are those of the site where its path was followed, and its product may lie lower at another. A table of the fastest reaction's rates takes each method's own fastest at each temperature. A star marks what is bound to the surface, and ·H a molecule or ligand that has taken up a hydrogen.", "rates": {"about": "Rates are by transition-state theory, from each named method's energies on r²SCAN+rVV10's structures, with a value for each temperature. The spread is the range of the methods' logarithms. rev-vdW-DF2 and optB88-vdW are close kin, so their agreement shows little. Gases are ideal, with their translation, rigid rotation, symmetry number and spin. Calculated vibrations are r²SCAN+rVV10's harmonic ones, of the whole molecule and of the surface's light atoms that it engages. A small imaginary one counts as real, and any under 50 cm⁻¹ is raised to that. Estimated vibrations come from a rule of ours, which turns a gas's rigid motions into soft vibrations and is fitted to calculated ones, so their prefactors are only typical ones. On 919 calculated states, most of them outside that fit, it misses the free energy's thermal part by 12% on average (about 13-fold in a rate at 280 °C), and by far more with bulky ligands, so it's shifted to match a like calculated state where there is one. Every site is taken to cover 0.2 nm², to match the calculated one, to ignore its neighbours and to trap each molecule that strikes it while it's empty. Desorption follows from that by detailed balance. “At once” marks a constant over kT/h, about 10¹³ s⁻¹, where this theory fails and no spread is given. A reaction's rate is how fast an unreacted site is converted for good, if that were its only reaction. A product can fall back until its by-product leaves, or until a further step uses it up, which is assumed to take a second. Only the time that a site spends unreacted is counted, so a rate can exceed that step's. An H atom that splits off an arriving molecule on a metal is assumed not to return. The rate includes the wait for a molecule, so it can't exceed the collisions, and methods that all reach that limit may still differ on the barrier. Tunnelling, other conformers and a weakly bound molecule's free gliding are left out, so the spread isn't the whole error. These are single steps on an ideal face, and not rates of growth.", "celsius": [150, 250, 350], "pressures_Pa": {"precursor": 10}}, "surfaces": {"Mo(110)": {"is": "bare Mo(110)", "work_function_eV": {"r²SCAN+rVV10": 4.74}}, "SiO₂": {"is": "amorphous SiO₂ with 4.1 OH per nm²", "note": "This is one patch of 1.5 nm² of one glass, whose sites differ from each other and from other patches'. It has strained small rings, and hollows about 5 Å deep.", "slab's_band_edges_from_the_vacuum_eV": {"r²SCAN+rVV10": {"highest_filled": -8.15, "lowest_empty": -1.93}, "HSE06-D3(BJ)": {"highest_filled": -9.09, "lowest_empty": -1.75}}}}, "precursor_on_the_clean_surfaces": {"Mo(110)": {"cell": "1.12 nm², 64 atoms before the gas, 3×3 k-points and 540 eV", "whole_molecule": {"held_by": "4 bonds between its Hf and the face's Mo and 3 bonds between its O and the face's Mo", "shortest_distances_Å": {"its Hf to the face's Mo": 2.79, "its O to the face's Mo": 2.07}, "its_most_stretched_bond": "Hf–O, by 13%", "bader_charge_of_the_bound_molecule_e": -0.57, "binding_energy_eV": {"r²SCAN+rVV10": -3.34, "rev-vdW-DF2": -2.9, "optB88-vdW": -3.0, "spread": "0.44 eV (13%)"}, "vibrations": "calculated", "desorption": {"log10_prefactor_per_second_at_250_C": 23.1, "log10_rate_constant_per_second": {"r²SCAN+rVV10": [-15.9, -8.4, -3.4], "rev-vdW-DF2": [-10.6, -4.2, 0.2], "optB88-vdW": [-11.9, -5.2, -0.7], "spread": [5.3, 4.2, 3.6]}}}, "fastest_reaction_by_r²SCAN+rVV10_at_250_C": {"equation": "HfCp(OMe)₃ → C₈H₁₃HfO₃* + H*, by C–H scission", "sort": "scission of one of its C–H bonds", "lengths_at_its_top_Å": {"C–H, parting": 1.39}, "bader_charge_of_the_gas's_atoms_at_its_end_e": -1.98, "barrier_eV": {"r²SCAN+rVV10": 0.44, "rev-vdW-DF2": 0.44, "optB88-vdW": 0.7, "spread": "0.26 eV (59%)"}, "top_eV": {"r²SCAN+rVV10": -2.9, "rev-vdW-DF2": -2.45, "optB88-vdW": -2.3, "spread": "0.60 eV (21%)"}, "reaction_energy_eV": {"r²SCAN+rVV10": -3.76, "rev-vdW-DF2": -3.25, "optB88-vdW": -3.11, "spread": "0.65 eV (17%)"}, "vibrations": "calculated", "log10_prefactor_per_second_at_250_C": 12.4}, "log10_rate_of_the_fastest_reaction_per_site_per_second": {"r²SCAN+rVV10": [4.1, 4.1, 4.1], "rev-vdW-DF2": [4.1, 4.1, 4.1], "optB88-vdW": [4.1, 4.1, 4.1], "spread": [0.0, 0.0, 0.0]}, "other_reactions": [{"equation": "HfCp(OMe)₃ → Hf(C₅H₅)(OMe)₂* + OMe*", "doubts": ["Some of these results are doubtful; see the notes after them."], "r²SCAN+rVV10": {"top_eV": -2.84, "reaction_energy_eV": -3.52}, "notes_on_the_results": {"doubts": ["At 250 °C its product mostly falls back.", "Its reaction energy is that of a lower form of the product, to which no way was calculated."]}}, {"equation": "HfCp(OMe)₃ → Hf(OMe)₃* + C₅H₅*", "doubts": ["Some of these results are doubtful; see the notes after them."], "r²SCAN+rVV10": {"reaction_energy_eV": -3.71}, "notes_on_the_results": {"doubts": ["Its top is a constrained structure, and no saddle.", "On its path the molecule comes near its periodic image, so the values include that contact."]}}]}, "SiO₂": {"cell": "1.45 nm², 101 atoms before the gas, 1×1 k-points and 540 eV", "whole_molecule": {"held_by": "2 hydrogen bonds between its O and the face's H", "shortest_distances_Å": {"its O to the face's H": 1.59}, "its_most_stretched_bond": "Hf–O, by 3%", "bader_charge_of_the_bound_molecule_e": 0.09, "binding_energy_eV": {"r²SCAN+rVV10": -1.45, "rev-vdW-DF2": -1.36, "optB88-vdW": -1.67, "HSE06-D3(BJ)": -1.58, "ωB97M-V": -1.44, "spread": "0.31 eV (21%)"}, "vibrations": "calculated", "desorption": {"log10_prefactor_per_second_at_250_C": 22.1, "log10_rate_constant_per_second": {"r²SCAN+rVV10": [6.0, 9.1, 11.1], "rev-vdW-DF2": [7.1, 10.0, 11.9], "optB88-vdW": [3.4, 7.0, 9.4], "HSE06-D3(BJ)": [4.4, 7.8, 10.1], "ωB97M-V": [6.1, 9.2, 11.2], "spread": [3.7, 3.0, 2.5]}}}, "fastest_reaction_by_r²SCAN+rVV10_at_250_C": {"equation": "O–H* + HfCp(OMe)₃ → O–Hf(C₅H₅)(OMe)₂* + MeOH", "sort": "exchange of its OMe with the face's O–H", "lengths_at_its_top_Å": {"O–H, parting": 1.1, "H–O, forming": 1.33, "Hf–O, forming": 2.29}, "barrier_eV": {"r²SCAN+rVV10": 0.31, "rev-vdW-DF2": 0.36, "optB88-vdW": 0.4, "HSE06-D3(BJ)": 0.41, "ωB97M-V": 0.37, "spread": "0.10 eV (32%)"}, "top_eV": {"r²SCAN+rVV10": -1.14, "rev-vdW-DF2": -1.0, "optB88-vdW": -1.27, "HSE06-D3(BJ)": -1.17, "ωB97M-V": -1.08, "spread": "0.27 eV (24%)"}, "reaction_energy_with_the_by_product_in_the_gas_eV": {"r²SCAN+rVV10": -1.13, "rev-vdW-DF2": -1.07, "optB88-vdW": -1.27, "HSE06-D3(BJ)": -1.31, "ωB97M-V": -1.18, "spread": "0.24 eV (21%)"}, "desorption_barrier_of_the_by_product_eV": {"r²SCAN+rVV10": 0.64, "rev-vdW-DF2": 0.51, "optB88-vdW": 0.62, "HSE06-D3(BJ)": 0.51, "ωB97M-V": 0.64, "spread": "0.13 eV (20%)"}, "vibrations": "calculated", "log10_prefactor_per_second_at_250_C": 12.6}, "log10_rate_of_the_fastest_reaction_per_site_per_second": {"r²SCAN+rVV10": [4.1, 4.1, 3.5], "rev-vdW-DF2": [4.1, 3.8, 2.5], "optB88-vdW": [4.1, 4.1, 4.0], "HSE06-D3(BJ)": [4.1, 4.1, 3.7], "ωB97M-V": [4.1, 4.0, 3.1], "spread": [0.0, 0.3, 1.5]}, "other_reactions": [{"equation": "O–H* + HfCp(OMe)₃ → O–Hf(OMe)₃* + CpH", "r²SCAN+rVV10": {"top_eV": -0.41, "reaction_energy_with_the_by_product_in_the_gas_eV": -0.88}}]}}, "comparison": {"about": "These are calculated steps on ideal slabs, and no forecast of whether or where a film grows, even where the methods agree. A rule that we built on such steps called 22 of 50 published cases of selective deposition rightly (44%), where always saying “no selectivity” gets 25. What follows comes from the same states as the rates above. The precursor's uptake is how often an empty site gains it for at least a second. Where the bound molecule stays that long, every collision is assumed to count, less any that a calculated saddle before that state turns back. Otherwise it's the collisions times the chance of its likeliest reaction that leaves its central atom there. It has a range where a product can fall back or carry that atom off, or where the whole molecule, if it ignored its neighbours, would fill most sites but leaves within a second, as the further step that uses that state up takes a second or no time. Where r²SCAN+rVV10 has a by-product leave within that second, its calculated exit is the further step, and gives no range.", "log10_of_the_precursor's_uptake_on_Mo(110)_over_that_on_SiO₂": {"r²SCAN+rVV10": [0.0, 0.0, 0.6], "rev-vdW-DF2": [0.0, 0.3, 1.6], "optB88-vdW": [0.0, 0.0, 0.1], "spread": [0.0, 0.3, 1.5]}, "at_250_C": "By r²SCAN+rVV10, on Mo(110) the precursor binds by 3.3 eV and stays, and is assumed to be taken up at every collision, which is an upper limit, as any barrier on its way in is left out. On SiO₂ the precursor is taken up by reacting (O–H* + HfCp(OMe)₃ → O–Hf(C₅H₅)(OMe)₂* + MeOH), at about 10^4 s⁻¹. Its calculated uptake is within tenfold on the two by all 3 methods. It's over 1 s⁻¹ on both by all 3 methods."}, "run_times": {"about": "Measured hours of all the calculations that this pair draws on, most of which other records share. A card is a GPU.", "programs": ["dft", "dft", "PET-MAD-S 1.6.0", "simple-dftd3 1.7"], "r²SCAN+rVV10": {"core_hours": 1065.82, "card_hours": 0.21}, "rev-vdW-DF2": {"core_hours": 51.44}, "optB88-vdW": {"core_hours": 35.38}, "HSE06-D3(BJ)": {"core_hours": 0.19, "card_hours": 0.06}, "ωB97M-V": {"core_hours": 0.8, "card_hours": 0.14}, "searches, and other runs": {"core_hours": 171.24, "card_hours": 0.08}}}